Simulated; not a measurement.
{"formula": "CuAuSbTe", "space_group": "R-3m", "property": "plasma frequency and Fermi velocity", "method": {"name": "r²SCAN", "program": "The DFT code and BoltzTraP2 26.3.1", "known_error": "In our tests on 28 metals, its plasma frequencies missed the measured ones by 13% in the median and were mostly too high, most of all in the magnets Fe and FeSn, at 1.7 and 2.6 times the measured."}, "notes": ["BoltzTraP2 interpolated the bands from 2475 irreducible k-points. The sums over the Fermi surface are at 300 K, without spin–orbit coupling. The plasma frequency is Drude's, unscreened. All electrons are taken to have one mean free path λ, which isn't calculated. Correlations that make electrons heavier are left out."], "structure": {"cell": {"a": 4.102, "c": 39.198}, "sites": [["Cu", "6c", 0, 0, 0.1849], ["Au", "6c", 0, 0, 0.3122], ["Sb", "6c", 0, 0, 0.3881], ["Te", "6c", 0, 0, 0.1197]], "relaxed_in": "r²SCAN", "starting_structure": "a calculated one from the Alexandria database"}, "values": {"plasma_frequency_eV": 4.45, "rms_fermi_velocity_1e5_m_per_s": 6.07, "resistivity_times_mean_free_path_1e-16_ohm_m2": 16.0, "lowest_plasma_frequency_eV": 4.07, "highest_plasma_frequency_eV": 4.62, "resistivity_times_mean_free_path_along_best_axis_1e-16_ohm_m2": 15.1, "resistivity_times_mean_free_path_along_worst_axis_1e-16_ohm_m2": 18.1}, "ground_state": {"method": "r²SCAN", "program": "dft", "energy_above_hull_meV_per_atom": 105, "magnetic_order": "none"}, "notes_on_the_results": {"notes": ["The plasma frequency is 4.62 eV in the ab plane and 4.07 along c, with a root mean square of 4.45. On their own k-mesh, these sums have 0.49 states per eV and atom at the Fermi level.", "The resistivity times λ is 15.1 × 10⁻¹⁶ Ω m² in the ab plane and 18.1 along c, with a harmonic mean of 16.0."]}, "run_times": {"this_property": ["r²SCAN single point with band energies, 2 runs (8 atoms, 256 k-points): 24 s (bands at 49 k-points) and 37 s (bands at 111 k-points) on 4 vCPUs (Intel Xeon).", "r²SCAN single point with band energies, 8 runs (8 atoms, 256 k-points): from 11 s (bands at 320 k-points) to 51 s (bands at 1,238 k-points) on 16 vCPUs, summing to 3.6 min.", "BoltzTraP2, band interpolation and Boltzmann transport, 5 runs (8 atoms): from 8 s (10 bands, 338 irreducible k-points) to 47 s (10 bands, 2,475 irreducible k-points) on 4 vCPUs (Intel Xeon), summing to 86 s.", "Together these used 67 vCPU-minutes."]}}